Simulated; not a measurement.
{"formula": "Cu3Ga2", "space_group": "C2/m", "property": "Bader charges", "method": {"name": "r²SCAN, with Bader's analysis of the density", "program": "our DFT code", "known_error": "In our tests on over 100 crystals, our DFT code's and VASP's mean charges of an element differed by 0.01 e in the median, and by about 0.3 e at most, in perchlorates, where our DFT code's match a calculation with all the electrons."}, "notes": ["A Bader charge is not an oxidation state: in a salt it's usually smaller, and in an alloy it also counts how the atoms share the space.", "Our own script averages the atoms' charges, and gives any maximum of the density on a bond between two like atoms of a non-metal or metalloid to those atoms.", "Electrons between the atoms, as in an electride, count as an atom's unless the density has a maximum there."], "values": {"mean_charges_e": {"Cu": -0.1, "Ga": 0.14}, "mean_basin_volumes_Å3": {"Cu": 12.3, "Ga": 13.5}}, "structure": {"cell": {"a": 8.191, "b": 3.655, "c": 5.913, "beta": 133.68}, "sites": [["Cu", "2a", 0, 0, 0], ["Cu", "4i", 0.4027, 0, 0.6047], ["Ga", "4i", 0.203, 0, 0.7922]], "relaxed_in": "r²SCAN", "starting_structure": "a calculated one from the Alexandria database"}, "ground_state": {"method": "r²SCAN", "program": "our DFT code", "energy_above_hull_meV_per_atom": 70, "magnetic_order": "none"}, "run_times": {"this_property": ["Our DFT code, r²SCAN single point with Bader charges (5 atoms, 1,296 k-points): 23 s on 4 vCPUs (AMD EPYC)."]}}